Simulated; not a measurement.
{"molecule": "HCS", "what": "The cross section and rate for the ionisation of thioformyl radical by electrons, with its polarisability, in the gas", "formula": "CHS", "about": "Each species is calculated as one molecule in vacuum, in its lowest form found. Molecules are chosen to fill series, and some have never been made.", "series": ["The ions of C(S)Hₙ, in the gas"], "method": {"structure": "The lowest form found of the neutral, a doublet, from starts that the learned potential OrbMol-v2 proposed. It was relaxed in ωB97X-D3(BJ), in PySCF.", "cross_section": "The binary-encounter-Bethe (BEB) model of Kim and Rudd (Phys. Rev. A 50, 3954), a formula with no fitted constant, on the binding and kinetic energies of Hartree–Fock orbitals from PySCF 2.15.1. Those are in def2-TZVP. The level with the largest share (90%) of the orbital that ωB97X-D3(BJ)'s ion lacks is moved to ωB97M-V's vertical ionisation energy, as is any that lies above that, and the others keep Hartree–Fock's energies, which are often too deep. The rates depend strongly on those levels, so they're rougher than the peak. It's the total over all the ions that a collision gives, but leaves out excitation followed by autoionisation. Orbitals of like energies are listed together. Atoms beyond Ne have that basis uncontracted, and SBKJC core potentials, after Huo and Kim (Chem. Phys. Lett. 319, 576). Ionisation from those cores is left out.", "on_G₀W₀'s_levels": "The same sum, on ωB97X-D3(BJ)'s orbitals in that basis, with their binding energies from PySCF's G₀W₀ (density-fitted, by analytic continuation), and with no level moved. Each estimates a band of the photoelectron spectrum, without spin–orbit coupling, though beyond about 20 eV a real band often breaks up into satellites. Levels that DFT puts deeper than 40 eV only keep DFT's energies, and are marked so. A level's make-up is Löwdin's, in the free atoms' orbitals. Each spin has levels of its own, which only roughly stand for the ion's multiplets.", "dipole_and_polarisability": "ωB97M-V without its VV10 term, in PySCF, with all electrons in x2c-TZVPPall and diffuse functions. The polarisability is the electronic part alone, from the dipole in small static fields."}, "checks_against_measurements": ["On 13 measured peak cross sections of main-group molecules (etchants, CO2 and halides of Si, Ga, Ge and Sn), BEB on Hartree–Fock's levels is off by a mean of 1.54 Å² (20.6%), and it misses the limits that were set beforehand (20% in values, 50% in their differences, and 85% of those with the right sign). Its mean signed error is -9.8%, and its largest is 3.71 Å². Its differences between related molecules are 38% off, and 10 of the 11 that are clearly not zero have the right sign. On those 13, BEB on G₀W₀'s levels is off by 22.7%, and misses the limits too. On 7 more (alcohols, oxides of nitrogen and C2H2), which are too few to judge, the two are off by 12.5% and 20.6%, or 16.1% and 19.5% with a rough value for SiMe4.", "The rates, and the cross sections away from the peak, aren't checked.", "On 240 measured photoelectron bands up to 20 eV, of 50 small closed-shell molecules with no metal (matched in order), G₀W₀ is off by a mean of 0.24 eV (1.6%) and at most 1.0 eV, which passes the limit of 3% that was set beforehand. On 58 measured first bands of closed shells, many with heavy atoms, G₀W₀ is off by a mean of 0.15 eV (1.3%) and at most 0.5 eV, which passes the limit of 3% that was set beforehand. Radicals' aren't checked.", "On 16 measured polarisabilities (of hydrides, halides, three metallocenes and OsO4), ωB97M-V is off by a mean of 0.31 Å³ (3.6%), which passes the limit of 6% that was set beforehand, as do its trends. It had no case like this one, so this counts as unchecked."], "vertical_ionisation_energy_eV": {"ωB97M-V": 8.42, "PBE0-D3(BJ)": 8.64, "r²SCAN-D4": 8.61, "B2GP-PLYP-D3(BJ)": 8.32, "CCSD(T)": 8.23}, "Hartree–Fock_orbitals_[binding_eV,kinetic_eV,electrons]": [[9.1, 25.9, 1, "moved to the ionisation energy"], [11.0, 19.5, 1], [12.3, 19.1, 1], [12.3, 23.9, 1], [14.2, 27.9, 1], [15.3, 26.6, 1], [16.2, 26.6, 1], [20.3, 28.0, 1], [21.7, 26.8, 1], [28.8, 22.5, 1], [29.8, 28.5, 1], [307.6, 436.1, 2]], "BEB_cross_section_Å²": {"10 eV": 0.182, "12 eV": 0.474, "15 eV": 1.23, "20 eV": 2.56, "30 eV": 4.31, "50 eV": 5.6, "70 eV": 5.75, "100 eV": 5.44, "200 eV": 4.15, "500 eV": 2.35, "1000 eV": 1.41}, "its_peak": {"eV": 66, "Å²": 5.76}, "BEB_rate_coefficient_for_Maxwellian_electrons_m³_per_s": {"kT = 2 eV": {"value": 2.6e-16, "with_the_methods'_highest_and_lowest_ionisation_energies": [2.4e-16, 2.9e-16]}, "kT = 3 eV": {"value": 1.8e-15, "with_the_methods'_highest_and_lowest_ionisation_energies": [1.6e-15, 1.9e-15]}, "kT = 5 eV": {"value": 9.8e-15, "with_the_methods'_highest_and_lowest_ionisation_energies": [9.4e-15, 1e-14]}, "kT = 10 eV": {"value": 4.5e-14, "with_the_methods'_highest_and_lowest_ionisation_energies": [4.4e-14, 4.6e-14]}}, "on_G₀W₀'s_levels": {"G₀W₀_levels_[binding_eV,kinetic_eV,electrons,make-up]": [[8.5, 28.9, 1, "54% S 3p, 36% C 2p"], [11.3, 21.8, 1, "61% S 3p, 33% C 2p"], [12.3, 21.4, 2, "61% S 3p, 36% C 2p"], [12.7, 25.3, 1, "47% S 3p, 44% C 2p"], [14.7, 26.8, 1, "45% S 3p, 23% C 2p"], [15.3, 27.1, 1, "42% S 3p, 27% C 2p"], [18.9, 28.3, 1, "25% C 2p, 24% H 1s"], [19.6, 28.7, 1, "23% C 2p, 23% C 2s"], [25.2, 24.8, 2, "45% S 3s, 32% C 2s"], [281.5, 435.6, 2, "100% C 1s", "DFT's"]], "BEB_cross_section_Å²": {"10 eV": 0.154, "12 eV": 0.397, "15 eV": 1.21, "20 eV": 2.62, "30 eV": 4.52, "50 eV": 5.88, "70 eV": 6.04, "100 eV": 5.72, "200 eV": 4.35, "500 eV": 2.47, "1000 eV": 1.47}, "its_peak": {"eV": 66, "Å²": 6.05}, "BEB_rate_coefficient_for_Maxwellian_electrons_m³_per_s": {"kT = 2 eV": 2.4e-16, "kT = 3 eV": 1.7e-15, "kT = 5 eV": 9.8e-15, "kT = 10 eV": 4.7e-14}, "agreement": "Its first level, at 8.53 eV, is 1% above ωB97M-V's vertical ionisation energy. Its peak is 5% above that on Hartree–Fock's levels, and its rate at kT = 3 eV is 4% below theirs."}, "in_ωB97M-V": {"dipole_moment_D": 0.98, "mean_polarisability_Å³": 4.98}, "atoms_in_ωB97X-D3(BJ)_Å": "C 0.000 0.000 0.000; S -1.464 -0.241 0.442; H 0.679 -0.539 -0.660", "run_times": ["ωB97X-D3(BJ) relaxations of a neutral species, with its vibrations, and its single points in four functionals and with spin–orbit coupling, and its ions at that structure, its Hartree–Fock orbitals and its dipole in small fields, in PySCF (3 atoms): 84 s on 4 vCPUs (AMD EPYC).", "ωB97X-D3(BJ) single points of a neutral and its cation, with the neutral's Hartree–Fock orbitals and G0W0 levels, in PySCF (3 atoms): 12 s on 4 vCPUs (AMD EPYC)."]}